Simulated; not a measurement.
{"formula": "BaCu2SiSe3S", "space_group": "P1", "property": "infrared spectrum", "method": {"name": "r²SCAN+rVV10, from the harmonic vibrations at Γ and the Born charges, with the response to a field in r²SCAN", "program": "dft", "known_error": "In our tests of r²SCAN on 200 measured infrared and Raman lines of 41 crystals, half of the frequencies were within 1.6% and nine in ten within 7%, soft ones worst, but no intensity was compared with a measurement."}, "notes": ["By symmetry, the optical modes are 21A, seen in both Raman and infrared spectra.", "Only a few kinds of bond are examined in naming a mode's motion, so it may also stretch others.", "The lines are at their harmonic, transverse frequencies. Stability away from Γ wasn't calculated. Intensities are areas, averaged over directions and for a mole of the formula as it's written. A relative one has the largest as 100. Only the main shares of the kinetic energy are given.", "The remaining notes are on the crystal's structure and ground state.", "r²SCAN+rVV10 puts Cu's and Ag's filled d levels too high, so such a compound's gap is typically 0.6 to 1.1 eV too narrow, and can close."], "caution": "Some of these results are doubtful; see the notes after them.", "structure": {"cell": {"a": 6.351, "b": 6.191, "c": 6.464, "alpha": 78.85, "beta": 61.42, "gamma": 59.36}, "sites": [["Ba", "1a", 0, 0, 0], ["Cu", "1a", 0.4793, 0.2939, 0.5899], ["Cu", "1a", 0.3563, 0.7607, 0.3966], ["Si", "1a", -0.0136, 0.5081, 0.516], ["Se", "1a", 0.3698, 0.4806, 0.1876], ["Se", "1a", 0.5993, 0.852, 0.513], ["Se", "1a", 0.9336, 0.1719, 0.5038], ["S", "1a", 0.0267, 0.5196, 0.8213]], "relaxed_in": "r²SCAN+rVV10", "starting_structure": "a calculated one from the Open Quantum Materials Database"}, "values": {"infrared_active_lines": 21, "strongest_line_cm-1": 393, "its_intensity_km_per_mol": 402, "total_intensity_km_per_mol": 1729, "highest_polar_longitudinal_frequency_cm-1": 518, "lines": [{"frequency_cm-1": 20, "symmetry": "A", "relative_intensity": 4, "raman_active": true, "kinetic_energy": "Cu 68%, Se 19%"}, {"frequency_cm-1": 35, "symmetry": "A", "relative_intensity": 1, "raman_active": true, "kinetic_energy": "Ba 46%, Se 27%, Cu 24%"}, {"frequency_cm-1": 61, "symmetry": "A", "relative_intensity": 1, "raman_active": true, "kinetic_energy": "Cu 62%, Se 20%, Ba 16%"}, {"frequency_cm-1": 67, "symmetry": "A", "relative_intensity": 2, "raman_active": true, "kinetic_energy": "Cu 63%, Se 19%"}, {"frequency_cm-1": 71, "symmetry": "A", "relative_intensity": 1, "raman_active": true, "kinetic_energy": "Cu 78%"}, {"frequency_cm-1": 95, "symmetry": "A", "relative_intensity": 10, "raman_active": true, "kinetic_energy": "Ba 37%, Cu 35%, Se 19%"}, {"frequency_cm-1": 111, "symmetry": "A", "relative_intensity": 6, "raman_active": true, "kinetic_energy": "Se 76%, Ba 21%"}, {"frequency_cm-1": 121, "symmetry": "A", "relative_intensity": 27, "raman_active": true, "kinetic_energy": "Se 48%, Ba 29%"}, {"frequency_cm-1": 121, "symmetry": "A", "relative_intensity": 16, "raman_active": true, "kinetic_energy": "Cu 38%, Se 27%, Ba 23%"}, {"frequency_cm-1": 129, "symmetry": "A", "relative_intensity": 6, "raman_active": true, "kinetic_energy": "Se 70%"}, {"frequency_cm-1": 150, "symmetry": "A", "relative_intensity": 7, "raman_active": true, "kinetic_energy": "Se 69%"}, {"frequency_cm-1": 167, "symmetry": "A", "relative_intensity": 0, "raman_active": true, "kinetic_energy": "Se 58%, S 16%"}, {"frequency_cm-1": 182, "symmetry": "A", "relative_intensity": 2, "raman_active": true, "kinetic_energy": "Se 75%"}, {"frequency_cm-1": 196, "symmetry": "A", "relative_intensity": 14, "raman_active": true, "kinetic_energy": "S 53%, Se 32%"}, {"frequency_cm-1": 206, "symmetry": "A", "relative_intensity": 9, "raman_active": true, "kinetic_energy": "Se 66%, S 22%"}, {"frequency_cm-1": 242, "symmetry": "A", "relative_intensity": 11, "raman_active": true, "kinetic_energy": "Se 45%, Cu 29%, S 20%"}, {"frequency_cm-1": 263, "symmetry": "A", "relative_intensity": 4, "raman_active": true, "kinetic_energy": "Se 48%, Cu 27%, S 19%"}, {"frequency_cm-1": 289, "symmetry": "A", "relative_intensity": 18, "raman_active": true, "kinetic_energy": "S 59%, Cu 30%", "motion": "stretches Cu–S"}, {"frequency_cm-1": 393, "symmetry": "A", "relative_intensity": 100, "raman_active": true, "kinetic_energy": "Si 82%, Se 18%"}, {"frequency_cm-1": 404, "symmetry": "A", "relative_intensity": 95, "raman_active": true, "kinetic_energy": "Si 82%, Se 18%"}, {"frequency_cm-1": 501, "symmetry": "A", "relative_intensity": 95, "raman_active": true, "kinetic_energy": "Si 59%, S 40%", "motion": "stretches Si–S"}]}, "ground_state": {"method": "r²SCAN+rVV10", "program": "dft", "energy_above_hull_meV_per_atom": 51, "magnetic_order": "none"}, "notes_on_the_results": {"notes": ["The second strongest line, at 404 cm⁻¹, is 95% as strong as the strongest, so a small error could make them change places.", "The Born charges, as means over directions and each element's atoms, are 2.76 for Ba, 0.72 for Cu, 2.72 for Si, −1.67 for Se and −1.91 for S. A line's dipole needn't follow from the mean Born charges, since their principal values run from 2.17 to 3.31 for Ba, from 0.19 to 1.09 for Cu, from 1.87 to 3.31 for Si, from −2.36 to −0.98 for Se and from −2.41 to −1.34 for S.", "The lowest vibration at Γ, at 20 cm⁻¹, is too near zero to tell whether the crystal would distort.", "The remaining notes are on the crystal's structure and ground state.", "The crystal's relaxation moved far from the starting structure."]}, "run_times": {"this_property": ["r²SCAN+rVV10 finite-difference Γ-point phonons with their ground state (8 atoms, 5×5×5 k-mesh): 4.4 min on 16 vCPUs (Intel Xeon).", "r²SCAN DFPT permittivity and Born charges with their ground state (8 atoms, 5×5×5 k-mesh, further k-points of its own for the field's response): 53 s on 16 vCPUs (AMD EPYC).", "Together these used 84 vCPU-minutes."]}}